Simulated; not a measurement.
{"formula": "Zr6NiS2", "space_group": "P-62m", "property": "relaxed structure and formation energy", "method": {"name": "r²SCAN", "program": "dft", "known_error": "On compounds other than oxides and halides in our tests, it missed measured formation enthalpies by 0.06 eV per atom and volumes by 1.6% on average. Its competing phases and elements may have used any of our builds. Put on one zero, their energies agreed within 0.13 meV per atom in nine of ten, but about one magnetic run in fifty ended in another state."}, "notes": ["A learned potential took the relaxation's first steps, and DFT finished it. No distortion of lower symmetry was looked for, except any that an order of spins or orbitals brings, so the crystal may be unstable against one.", "The hull is built from a list of measured and predicted phases of these elements, in the same method. Most of those were relaxed by a learned potential and then loosely by DFT, which in a few left the potential's cell as it was.", "In our tests the cohesive energies of 22 transition metals missed by 0.4 eV per atom on average, and a compound carries its elements' errors in proportion.", "The states at the Fermi level are averaged over about 0.1 eV.", "A label such as Zr1 counts that element's sites, in the structure's order."], "values": {"formation_energy_eV_per_atom": -0.865, "energy_above_hull_meV_per_atom": 83, "cohesive_energy_eV_per_atom": 5.83, "band_gap_eV": 0.0, "states_at_fermi_level_per_eV_per_atom": 0.52, "unenhanced_sommerfeld_coefficient_mJ_per_K2_per_mol_of_atoms": 1.23, "density_g_per_cm3": 6.72, "volume_Å3_per_atom": 18.41, "magnetic_order": "none", "dimensions_of_bonding": 3, "is_polar": false, "nearest_neighbours_Å": {"Zr–Ni": 2.57, "Zr–S": 2.78}, "neighbours": {"Zr1": "4 S at 2.83 Å, 12 Zr (6 at 3.01 to 3.21 and 6 at 3.61 to 3.79 Å) and 1 Ni at 3.05 Å", "Zr2": "2 Ni at 2.57 Å, 2 S at 2.78 Å and 10 Zr (8 at 3.01 to 3.21 and 2 at 3.61 Å)", "Ni": "9 Zr (6 at 2.57 and 3 at 3.05 Å)", "S": "9 Zr (3 at 2.78 and 6 at 2.83 Å)"}, "shortest_distances_of_other_pairs_Å": {"Ni–Ni": 3.61}, "lowest_mixture_of_other_formulas": [{"formula": "Zr2S", "space_group": "Pnnm", "share_of_atoms": 0.533, "formation_energy_eV_per_atom": -1.25, "structure_is_from": "the Materials Project"}, {"formula": "Zr9S2", "space_group": "I4_1/amd", "share_of_atoms": 0.244, "formation_energy_eV_per_atom": -0.687, "structure_is_from": "the Materials Project"}, {"formula": "ZrNi", "space_group": "Cmcm", "share_of_atoms": 0.222, "formation_energy_eV_per_atom": -0.456, "structure_is_from": "the Materials Project"}], "energy_above_that_mixture_meV_per_atom": 71}, "structure": {"cell": {"a": 7.285, "c": 3.606}, "sites": [["Zr", "3f", 0.4183, 0, 0], ["Zr", "3g", 0.7492, 0, 0.5], ["Ni", "1a", 0, 0, 0], ["S", "2d", "1/3", "2/3", 0.5]], "relaxed_in": "r²SCAN", "before_relaxation": {"source": "a calculated one from the Alexandria database", "space_group": "P-62m", "cell": {"a": 7.327, "c": 3.61}, "sites": [["Zr", "3f", 0.4182, 0, 0], ["Zr", "3g", 0.7479, 0, 0.5], ["Ni", "1a", 0, 0, 0], ["S", "2d", "1/3", "2/3", 0.5]]}}, "notes_on_the_results": {"notes": ["Through its 4 S, Zr1 shares edges with 8 Zr, and corners with 16 Zr (Zr–S–Zr 70 to 140°). Through its 2 S, Zr2 shares edges with 2 Zr, and corners with 12 Zr (Zr–S–Zr 70 to 140°). That count leaves out Ni.", "The formation energy is relative to ω-Zr (lower in r²SCAN than its usual form), ferromagnetic fcc Ni and orthorhombic S₈.", "The crystal lies 83 meV per atom above another structure of this formula, one built by analogy with a form of Zr₆FeS₂, in space group Pnnm. That structure has a formation energy of −0.948 eV per atom and 19.0 Å³ per atom, and is listed with 36 atoms in its primitive cell. On its own mesh of k-points, that structure's gap is zero in r²SCAN.", "The relaxed crystal is itself among the listed phases, one built by analogy with a form of Zr₆NiTe₂.", "No lower state came from starting with parallel or opposed spins."]}, "run_times": {"relaxation_and_ground_state": ["The learned potential PET-OMat, first guess at the structure, which DFT may not use (9 atoms): 9 s on 4 vCPUs (Intel Xeon).", "r²SCAN single point, 8 runs: from 6 s (9 atoms, 250 k-points, light settings) to 47 s (18 atoms, 5×5×5 k-mesh, spin-polarised, light settings) on 4 vCPUs, summing to 2.5 min.", "r²SCAN single point, 2 runs (18 atoms, 180 k-points, spin-polarised, light settings): 32 to 69 s each on 16 vCPUs (Intel Xeon).", "r²SCAN relaxation (9 atoms, 275 k-points, 6 steps): 15 s on 4 vCPUs (AMD EPYC).", "r²SCAN relaxation (9 atoms, 686 k-points, 4 steps): 19 s on 16 vCPUs (Intel Xeon).", "r²SCAN single point with band energies (9 atoms, 396 k-points, bands at 132 k-points): 16 s on 16 vCPUs (Intel Xeon).", "Together these used 48 vCPU-minutes."]}}